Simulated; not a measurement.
{"formula": "Cu6SnWSe8", "space_group": "F-43m", "property": "self-trapping of a carrier as a small polaron", "of": {"carrier": "electron"}, "method": {"name": "r²SCAN supercell at one k-point, searched from several distortions in PBEsol, with the carrier's self-interaction avoided by taking its energy from an orbital of the distorted, neutral cell and its forces from a run with a twentieth of it", "program": "VASP 6.6.1, with our DFT code for the permittivities", "known_error": "In 34 cases in oxides and halides, of which only three were free holes, it agreed with measurement on whether a carrier traps itself."}, "notes": ["A starting distortion around a single atom was calculated for W and Cu, and for no other element.", "Only a few of the crystal's bonds and sites were distorted, so a trap elsewhere isn't ruled out.", "The values leave out spin–orbit coupling.", "The remaining notes are on the crystal's structure and ground state.", "r²SCAN puts Cu's and Ag's filled d levels too high, so such a compound's gap is typically 0.6 to 1.1 eV too narrow, and can close."], "caution": "The crystal's structure or ground state is in some doubt; see the notes after the results.", "values": {"trapping_energy_eV": 0.0}, "structure": {"cell": {"a": 11.293}, "sites": [["Cu", "24f", 0.2468, 0, 0], ["Sn", "4c", 0.25, 0.25, 0.25], ["W", "4a", 0, 0, 0], ["Se", "16e", 0.3816, 0.3816, 0.3816], ["Se", "16e", 0.8775, 0.8775, 0.8775]], "relaxed_in": "r²SCAN", "starting_structure": "a calculated one from the Open Quantum Materials Database"}, "ground_state": {"method": "r²SCAN", "program": "our DFT code", "energy_above_hull_meV_per_atom": 0, "magnetic_order": "none"}, "notes_on_the_results": {"notes": ["The supercell has 64 atoms, and its images lie 11.3 Å apart. In that cell, at one mean-value k-point, away from Γ, VASP relaxed two starting distortions with PBEsol, in which none bound the electron, and then the likeliest of them with r²SCAN. In r²SCAN, at that k-point, the undistorted cell's lowest empty orbital is 51% on Se, 28% on Sn and 18% on Cu, counting only what lies within spheres about the atoms, which would miss much of it if it is s-like.", "No self-trapped electron was found. From the likeliest starting structure it spread too far to count as localised in both functionals, even when the forces that it exerts on the atoms were artificially increased. So the trapping energy is given as 0. A large polaron, wider than the cell, isn't ruled out.", "The remaining notes are on the crystal's structure and ground state.", "The ground state's band edges weren't searched for again with spin–orbit coupling, so its gap with that may be too wide."]}, "run_times": {"this_property": ["Our DFT code, r²SCAN single point (16 atoms, 3×3×3 k-mesh): 7 s on 4 vCPUs (AMD EPYC).", "Our DFT code, r²SCAN DFPT permittivity and Born charges with their ground state (16 atoms, 3×3×3 k-mesh): 2.1 min on 16 vCPUs (AMD EPYC).", "Our DFT code, r²SCAN DFPT Γ-point phonons with their ground state (16 atoms, 3×3×3 k-mesh): 19 min on 16 vCPUs (AMD EPYC).", "pydefect, finite-size charge corrections: 3 s on 4 vCPUs (AMD EPYC)."]}}